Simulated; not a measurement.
{"formula": "La3AgSiSe7", "space_group": "P6_3", "property": "point defect", "of": {"defect": "Yb on La's site"}, "method": {"name": "r²SCAN supercell at one k-point, searched from several starting structures in PBEsol, corrected for its size, and set against HSE06's band edges", "program": "VASP 6.6.1, with our DFT code for the band edges and the permittivity, and pydefect 0.10.1 for the correction", "known_error": "Levels of a 4f shell weren't checked against measurement, but in r²SCAN Eu's lay 1.1 and 2.9 eV nearer the valence band, in two crystals, than an empirical model of spectra puts them; formation energies were 0.5 eV off for Schottky and Frenkel pairs, nearly all in halides, and a like calculation of neutral oxygen vacancies was 0.8 eV off."}, "notes": ["Charges from +1 to −1 were calculated, in a supercell of 48 atoms whose images lie 10.9 Å apart. There, at one mean-value k-point, away from Γ, VASP relaxed nine defect structures with PBEsol, and then, with r²SCAN, the best at each charge that the defect held. A relaxation stops, often at its first step in the second functional, once it is predicted to gain under 4 meV more in the first or 8 meV in the second, and that gain is counted. One that runs out of steps may have up to 50 meV left. The size correction (after Kumagai and Oba) uses a static permittivity of 15.5 to 16.1 by axis.", "Only the nearest neighbours are listed, so longer bonds may be left out.", "The remaining notes are on the crystal's structure and ground state.", "r²SCAN puts Cu's and Ag's filled d levels too high, so such a compound's gap is typically 0.6 to 1.1 eV too narrow, and can close."], "caution": "Some of these results are doubtful; see the notes after them.", "structure": {"cell": {"a": 10.9, "c": 6.103}, "sites": [["Ag", "2a", 0, 0, 0], ["La", "6c", 0.1247, 0.3578, 0.4606], ["Si", "2b", "1/3", "2/3", 0.8696], ["Se", "2b", "1/3", "2/3", 0.2381], ["Se", "6c", 0.0916, 0.266, 0.9745], ["Se", "6c", 0.1125, 0.5884, 0.7249]], "relaxed_in": "r²SCAN", "starting_structure": "a measured one from the Crystallography Open Database"}, "values": {"stable_charges": null, "transition_levels": null, "formation_energy_with_fermi_level_at_valence_band_top_eV": null, "formation_energy_with_fermi_level_in_mid_gap_eV": null}, "ground_state": {"method": "r²SCAN", "program": "our DFT code", "energy_above_hull_meV_per_atom": 0, "magnetic_order": "none"}, "notes_on_the_results": {"notes": ["The band edges are HSE06's, by our DFT code, 2.4 eV apart. Aligned by the mean electrostatic potential, HSE06's valence-band top lies 0.27 eV below r²SCAN's, and its conduction-band bottom 0.13 eV above r²SCAN's, whose gap is 1.96 eV with the supercell's settings. Unless it is said below, a deep level stays put while those edges move, so its depth changes by that edge's shift.", "The defect's levels aren't settled, since at a charge of +1 a run didn't finish or didn't settle.", "The study goes on without counting those runs of the defect, so none of the numbers below is settled. As the Fermi level rises through the gap, the defect's charge goes from 0 to −1. (0/−1) lies 1.09 eV above the valence-band top and 1.27 eV below the conduction-band bottom. A missing state could only deepen the acceptor level.", "At a charge of −1, it has 8 Se at 2.99 to 3.32 Å and 1 Ag at 3.37 Å, where La had 8 Se at 3.05 to 3.27 Å and 1 Ag at 3.44 Å. At a charge of 0, with one unpaired electron and 61% of the atoms' spin on one Yb, it has 8 Se at 2.98 to 3.27 Å and 1 Ag at 3.36 Å, where La had 8 Se at 3.05 to 3.27 Å and 1 Ag at 3.44 Å.", "Formation energy, not settled: 0.34 eV with the Fermi level in mid-gap (0.43 eV at the valence-band top and −0.84 eV at the conduction-band bottom), under the conditions of growth that favour the defect most, with chemical potentials, counted from the elements at 0 K, of −4.82 eV for Yb and −6.11 eV for La, in equilibrium with elemental Se, solid SiSe₂ from the Materials Project, solid Yb₃Se₄ (structure by analogy) and solid Ag₈SiSe₆ from Alexandria. Where the energy is below zero, the defect would form until it had moved the Fermi level.", "At a charge of 0 the defect can capture an electron from the conduction-band bottom, which frees 1.27 eV. Its luminescence isn't settled, since its levels aren't, so these numbers are only for information. The atoms then move, by 1.5 amu^½ Å in mass-weighted distance, and give 0.17 eV to phonons, so the emission peaks at 1.10 eV. Of that relaxation, 0.10 eV is the correction for the cell's size, mostly for the ions' polarisation beyond it. The motion and its forces are only those within the cell. They relax too little within the cell for the phonons' energy to be told from noise, but by a classical estimate the band is 0.22 eV wide at half its height at 300 K. As it came, that energy is 20 meV, for a Huang–Rhys factor of 8.7, which is only for information. The two states' parabolas cross 1.7 eV up, which is the classical barrier to capture without light. Any error in HSE06's gap passes into these energies.", "At a charge of +1 at least one starting structure didn't settle, or rearranged the whole cell, and is left out. Where Yb has a partly filled d or f shell, its levels are less sure, since r²SCAN misplaces such a shell. Spin–orbit coupling is left out, though it is strong in the f shell of Yb. Much of the conduction-band bottom lies on La, whose 4f levels r²SCAN misplaces, so the defect's levels are less sure than usual. Not every starting structure settled in the search for a distortion that traps a hole at a charge of −1, so a lower state at a charge of 0 may have been missed.", "These further numbers aren't settled. At a charge of 0 the search for a trapped hole found one that is bound by 2.23 eV, but its atoms hadn't come to rest. The distortion that traps the hole costs 0.11 eV, so that its light would peak at 0.02 eV.", "The remaining notes are on the crystal's structure and ground state.", "Its volume ends 8% larger than in the measured structure from which it began, which is beyond the usual error."]}, "run_times": {"this_property": ["Our DFT code, r²SCAN single point (24 atoms, 36 k-points): 45 s on 4 vCPUs (Intel Xeon).", "Our DFT code, HSE06 single point with band energies (24 atoms, 36 k-points, bands at 2 k-points): 6.8 min on 32 vCPUs (Intel Xeon).", "Our DFT code, r²SCAN single point with band energies (24 atoms, 45 k-points, bands at 4 k-points): 52 s on 4 vCPUs (Intel Xeon).", "Our DFT code, r²SCAN DFPT Γ-point phonons, permittivity and Born charges with their ground state (24 atoms, 45 k-points, further k-points of its own for the field's response): 3.1 min on 16 vCPUs (AMD EPYC).", "pydefect, finite-size charge corrections, 17 runs: 1 to 2 s each on 4 vCPUs, summing to 32 s.", "Its runs, timed or not, include those on the perfect crystal, and any on an element, but not those behind its hull of competing phases."]}}